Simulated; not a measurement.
{"formula": "AgPuBr4", "space_group": "C2/m", "property": "magnetic ground state among collinear orders", "method": {"name": "r²SCAN+rVV10", "program": "dft", "known_error": "On compounds of Ce, Yb and the actinides in our tests, it told rightly whether a magnet has a net moment or is an antiferromagnet in 29 of 41, and gave moments to 30 of 43 that have no magnetic order."}, "notes": ["The moments are spins alone, and a site's is that within a sphere whose radius is about 0.4 of its atom's shortest bond.", "The values with spin–orbit coupling rest on a further run, with no atom moved and the spins started along c. All the others leave it out. A small change in an actinide's spin doesn't show that the coupling matters little.", "A partly filled 5f shell has several states in r²SCAN, and a calculation can end in one that is up to 0.1 eV per atom above the lowest, with another gap and another ranking of the magnetic orders.", "The moments on plutonium are the spins alone, without the orbital moment, which opposes the spin and is usually as large or larger. The real moments on plutonium, and their order, may be quite different, or they may vanish. With five 5f electrons plutonium's real moment is about 1 μB at most, and with six it is zero, so a larger spin here doesn't mean a larger real moment.", "r²SCAN puts the filled 5f levels of plutonium too high and the empty ones too low, so the real gap may be much wider than r²SCAN's, as it was by 1.5 to 2 eV in our tests of three dioxides.", "With spin–orbit coupling a gap in r²SCAN+rVV10 is usually too narrow, so it needn't be nearer the real one than the gap without."], "caution": "Some of these results are doubtful; see the notes after them.", "structure": {"cell": {"a": 14.168, "b": 4.269, "c": 6.853, "beta": 116.26}, "sites": [["Ag", "2a", 0, 0, 0], ["Pu", "2d", 0, 0.5, 0.5], ["Br", "4i", 0.1335, 0, 0.4763], ["Br", "4i", 0.3764, 0, 0.0435]], "relaxed_in": "r²SCAN+rVV10", "starting_structure": "a calculated one from the Alexandria database"}, "values": {"magnetic_order": "antiferromagnetic", "kind_of_order_is_decided_in_this_method": true, "net_moment_μB_per_formula_unit": 0.0, "site_moments_μB": {"Pu": [4.79, -4.79]}, "with_spin_orbit": {"sizes_of_spin_moments_μB": {"Pu": 4.61}}, "without_it_on_the_same_k_points": {"sizes_of_spin_moments_μB": {"Pu": 4.79}}, "list_of_orders": [{"order": "the ground state's order (spins opposed in all of the Pu–Pu pairs at 4.28 Å, all at 6.85 Å and half at 7.40 Å)", "energy_meV_per_magnetic_atom": -1.4}, {"order": "spins opposed in all of the Pu–Pu pairs at 4.28 Å, none at 6.85 Å and half at 7.40 Å", "energy_meV_per_magnetic_atom": -1.0}, {"order": "parallel spins", "energy_meV_per_magnetic_atom": 0}, {"order": "spins opposed in none of the Pu–Pu pairs at 4.28 Å, all at 6.85 Å and none at 7.40 Å", "energy_meV_per_magnetic_atom": 0.1}]}, "ground_state": {"method": "r²SCAN+rVV10", "program": "dft", "energy_above_hull_meV_per_atom": 46}, "notes_on_the_results": {"notes": ["By their coarse meshes of k-points, the list's energies can be several meV off.", "Spins are opposed in all of the Pu–Pu pairs at 4.27 Å. The spins form alternating (1 1 −1) layers, 3.6 Å apart.", "This is the lowest state found from ten collinear starts. The list's distances and energies, per Pu, are from rougher runs with fewer k-points, on the structure relaxed from parallel spins. With the two compared states relaxed and with the full k-points, this state lies 1.8 meV per Pu below parallel spins. The list leaves out further states, from +0.1 up."]}}